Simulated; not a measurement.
{"formula": "CaLaY14", "space_group": "Amm2", "property": "electric field gradients and quadrupole couplings", "method": {"name": "r²SCAN", "program": "dft", "known_error": "In our tests on 74 crystals, none a known magnet or with a U, 83 quadrupole couplings lay typically 10% from the measured ones, but small ones can be far off, and in four salts with nearly degenerate d orbitals Fe's Mössbauer splittings were mostly 1.6 to 3 times too large."}, "notes": ["The gradients are for atoms at rest. Vzz is the tensor's principal value of largest size. A coupling is the size of eQVzz/h, for the isotope's tabulated quadrupole moment Q (Stone, IAEA, INDC(NDS)-0833, 2021). A site's number counts its element's sites in the structure's order.", "The gradients are those of the magnetic state, whose order, uneven filling of the orbitals or slight distortion can give a site a gradient or an asymmetry that the structure's symmetry forbids. Where it makes a site's atoms differ, the largest is given. An NQR line leaves out the hyperfine field of that order, which would split it.", "The remaining notes are on the crystal's structure and ground state.", "r²SCAN can give a metal moments that are too large, or that the real one lacks, and can choose the wrong order."], "caution": "Some of these results are doubtful; see the notes after them.", "values": {"sites": {"Ca": {"Vzz_1e21_V_per_m2": 1.05, "asymmetry": 0.28, "isotope": "43Ca", "quadrupole_coupling_size_MHz": 1.04, "highest_NQR_line_MHz": 0.22}, "La": {"Vzz_1e21_V_per_m2": 0.48, "asymmetry": 0.39, "Vzz_axis": "along a", "isotope": "139La", "quadrupole_coupling_size_MHz": 2.38, "highest_NQR_line_MHz": 0.502}, "Y1": {"Vzz_1e21_V_per_m2": 0.89, "asymmetry": 0.31}, "Y2": {"Vzz_1e21_V_per_m2": 0.79, "asymmetry": 0.05}, "Y3": {"Vzz_1e21_V_per_m2": 1.73, "asymmetry": 0.3}, "Y4": {"Vzz_1e21_V_per_m2": 1.7, "asymmetry": 0.15}, "Y5": {"Vzz_1e21_V_per_m2": 3.35, "asymmetry": 0.84}, "Y6": {"Vzz_1e21_V_per_m2": 1.3, "asymmetry": 0.33}, "Y7": {"Vzz_1e21_V_per_m2": 2.05, "asymmetry": 0.38}}}, "structure": {"cell": {"a": 11.842, "b": 7.314, "c": 12.657}, "sites": [["Ca", "2a", 0, 0, 0], ["La", "2a", 0, 0, 0.4996], ["Y", "2b", 0.5, 0, 0.1671], ["Y", "2b", 0.5, 0, 0.6659], ["Y", "4c", 0.2518, 0, 0.3341], ["Y", "4c", 0.2535, 0, 0.8322], ["Y", "4d", 0, 0.2496, 0.2489], ["Y", "4e", 0.5, 0.2482, 0.4165], ["Y", "8f", 0.2551, 0.2483, 0.585]], "relaxed_in": "r²SCAN", "starting_structure": "a calculated one from the Alexandria database"}, "ground_state": {"method": "r²SCAN", "program": "dft", "energy_above_hull_meV_per_atom": 49, "magnetic_order": "ferrimagnetic", "kind_of_order_is_decided_in_this_method": false}, "notes_on_the_results": {"notes": ["At La, a coarser mesh of k-points changes the gradient by 13%.", "At Ca, Y1, Y2, Y3, Y4, Y5, Y6 and Y7, a coarser mesh of k-points may change the gradient by up to a quarter, or by 0.04 × 10²¹ V/m² where it is small.", "Where the asymmetry is near 1, Vzz's sign and axis say little.", "The remaining notes are on the crystal's structure and ground state.", "The magnetic order is undecided, since the lowest states are too close to rank with confidence."]}, "run_times": {"this_property": ["r²SCAN single point with electric field gradients, 2 runs (16 atoms, spin-polarised): 2.1 min (180 k-points) and 4.1 min (360 k-points) on 16 vCPUs (AMD EPYC)."]}}